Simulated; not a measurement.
{"formula": "Hf3Zr2Sb2", "space_group": "C2/m", "property": "relaxed structure and formation energy", "method": {"name": "r²SCAN", "program": "dft", "known_error": "On compounds other than oxides and halides in our tests, it missed measured formation enthalpies by 0.06 eV per atom and volumes by 1.6% on average. Its competing phases and elements may have used any of our builds. Put on one zero, their energies agreed within 0.13 meV per atom in nine of ten, but about one magnetic run in fifty ended in another state."}, "notes": ["A learned potential took the relaxation's first steps, and DFT finished it. No distortion of lower symmetry was looked for, except any that an order of spins or orbitals brings, so the crystal may be unstable against one.", "The values with spin–orbit coupling rest on a further run, with no atom moved. All the others leave it out.", "The hull is built from a list of measured and predicted phases of these elements, in the same method. Most of those were relaxed by a learned potential and then loosely by DFT, which in a few left the potential's cell as it was.", "In our tests the cohesive energies of 22 transition metals missed by 0.4 eV per atom on average, and a compound carries its elements' errors in proportion.", "The states at the Fermi level are averaged over about 0.1 eV.", "A label such as Hf1 counts that element's sites, in the structure's order.", "The formation energy is relative to hcp Hf, ω-Zr (lower in r²SCAN than its usual form) and rhombohedral Sb.", "Our list of phases has no other structure of this formula, so none was compared."], "structure": {"cell": {"a": 10.831, "b": 4.001, "c": 7.638, "beta": 106.48}, "sites": [["Hf", "2a", 0, 0, 0], ["Hf", "4i", 0.1248, 0, 0.4481], ["Zr", "4i", 0.393, 0, 0.2432], ["Sb", "4i", 0.323, 0, 0.809]], "relaxed_in": "r²SCAN", "before_relaxation": {"source": "a calculated one from the Alexandria database", "space_group": "C2/m", "cell": {"a": 10.826, "b": 4.027, "c": 7.631, "beta": 106.24}, "sites": [["Hf", "2a", 0, 0, 0], ["Hf", "4i", 0.1242, 0, 0.4472], ["Zr", "4i", 0.3941, 0, 0.2454], ["Sb", "4i", 0.3217, 0, 0.8106]]}}, "values": {"formation_energy_eV_per_atom": -0.474, "energy_above_hull_meV_per_atom": 95, "cohesive_energy_eV_per_atom": 5.55, "band_gap_eV": 0.0, "states_at_fermi_level_per_eV_per_atom": 0.74, "unenhanced_sommerfeld_coefficient_mJ_per_K2_per_mol_of_atoms": 1.73, "density_g_per_cm3": 10.06, "volume_Å3_per_atom": 22.67, "magnetic_order": "none", "formation_energy_with_spin_orbit_eV_per_atom": -0.477, "band_gap_with_spin_orbit_eV": 0.0, "states_at_fermi_level_with_spin_orbit_per_eV_per_atom": 0.75, "dimensions_of_bonding": 3, "is_polar": false, "nearest_neighbours_Å": {"Hf–Sb": 2.87, "Zr–Sb": 3.02}, "neighbours": {"Hf1": "4 Sb at 2.87 Å, 4 Zr at 3.16 Å and 2 Hf at 3.30 Å", "Hf2": "3 Sb (2 at 2.97 and 1 at 2.98 Å), 4 Hf (1 at 3.02, 2 at 3.28 and 1 at 3.30 Å) and 5 Zr (2 at 3.14, 2 at 3.24 and 1 at 3.67 Å)", "Zr": "4 Sb (2 at 3.02, 1 at 3.18 and 1 at 3.21 Å) and 7 Hf (6 at 3.14 to 3.24 and 1 at 3.67 Å)", "Sb": "5 Hf (2 at 2.87, 2 at 2.97 and 1 at 2.98 Å) and 4 Zr (2 at 3.02, 1 at 3.18 and 1 at 3.21 Å)"}, "shortest_distances_of_other_pairs_Å": {"Zr–Zr": 3.95}, "lowest_mixture_of_other_formulas": [{"formula": "Hf3Sb", "space_group": "I-4", "share_of_atoms": 0.571, "formation_energy_eV_per_atom": -0.439, "structure_is_from": "the Materials Project"}, {"formula": "Zr2Sb", "space_group": "I4/mmm", "share_of_atoms": 0.429, "formation_energy_eV_per_atom": -0.745, "structure_is_from": "the Materials Project"}], "energy_above_that_mixture_meV_per_atom": 95}, "notes_on_the_results": {"notes": ["No lower state came from starting with parallel or opposed spins."]}, "run_times": {"relaxation_and_ground_state": ["The learned potential PET-MAD, first guess at the structure, which DFT may not use (7 atoms): 11 s on 4 vCPUs (Intel Xeon).", "r²SCAN single point, 9 runs (7 atoms): from 18 s (240 k-points, light settings) to 59 s (225 k-points, spin-polarised, light settings) on 4 vCPUs (Intel Xeon), summing to 4.7 min.", "r²SCAN single point, 4 runs: from 9 s (7 atoms, 576 k-points) to 38 s (14 atoms, 120 k-points, spin-polarised, light settings) on 16 vCPUs, summing to 87 s.", "r²SCAN relaxation (7 atoms, 240 k-points, 7 steps): 19 s on 16 vCPUs (Intel Xeon).", "r²SCAN single point with band energies (7 atoms, 288 k-points, bands at 369 k-points): 11 s on 16 vCPUs (AMD EPYC).", "r²SCAN single point with density of states (7 atoms, 147 k-points, 1,176-point k-mesh for the density of states): 7 s on 16 vCPUs (AMD EPYC).", "r²SCAN+SOC single point with density of states (7 atoms, 147 k-points, 1,176-point k-mesh for the density of states): 38 s on 16 vCPUs (AMD EPYC).", "Together these used 63 vCPU-minutes."]}}